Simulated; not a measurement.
{"formula": "C10H10ClN3O2S", "space_group": "P-1", "property": "Bader charges", "method": {"name": "r²SCAN+rVV10, with Bader's analysis of the density", "program": "our DFT code", "known_error": "In our tests on over 100 crystals, our DFT code's and VASP's mean charges of an element differed by 0.01 e in the median, and by about 0.3 e at most, in perchlorates, where our DFT code's match a calculation with all the electrons."}, "notes": ["Sites are numbered by element in the order of the structure's list, and are given only where an element's atoms differ by 0.05 e or more.", "A Bader charge is not an oxidation state: in a salt it's usually smaller, and in an alloy it also counts how the atoms share the space.", "Our own script averages the atoms' charges, and gives any maximum of the density on a bond between two like atoms of a non-metal or metalloid to those atoms."], "caution": "The crystal's structure or ground state is in some doubt; see the notes after the results.", "structure": {"cell": {"a": 4.941, "b": 9.318, "c": 12.421, "alpha": 80.92, "beta": 80.25, "gamma": 81.87}, "sites": [["C", "2i", 0.0011, 0.0604, 0.1605], ["C", "2i", 0.0515, 0.8679, 0.7473], ["C", "2i", 0.1174, 0.0942, 0.3354], ["C", "2i", 0.2255, 0.2871, 0.724], ["C", "2i", 0.2259, 0.9509, 0.1535], ["C", "2i", 0.3394, 0.9837, 0.3326], ["C", "2i", 0.373, 0.3825, 0.628], ["C", "2i", 0.4232, 0.3312, 0.0829], ["C", "2i", 0.3873, 0.9137, 0.2402], ["C", "2i", 0.4608, 0.2194, 0.8935], ["H", "2i", 0.0752, 0.3528, 0.7767], ["H", "2i", 0.1234, 0.9115, 0.9056], ["H", "2i", 0.1124, 0.2171, 0.6894], ["H", "2i", 0.2205, 0.7811, 0.7374], ["H", "2i", 0.2228, 0.4565, 0.5849], ["H", "2i", 0.3117, 0.4137, 0.1323], ["H", "2i", 0.4164, 0.2227, 0.1299], ["H", "2i", 0.3641, 0.6459, 0.944], ["H", "2i", 0.4626, 0.958, 0.3987], ["H", "2i", 0.5106, 0.3186, 0.5705], ["O", "2i", 0.1302, 0.7263, 0.5674], ["O", "2i", 0.202, 0.135, 0.5042], ["N", "2i", 0.0593, 0.1727, 0.4297], ["N", "2i", 0.3256, 0.8662, 0.0714], ["N", "2i", 0.413, 0.1967, 0.7921], ["S", "2i", 0.2459, 0.3462, 0.9658], ["Cl", "2i", 0.4114, 0.5049, 0.3266]], "relaxed_in": "r²SCAN+rVV10", "starting_structure": "a measured one from the Crystallography Open Database"}, "values": {"mean_charges_e": {"C": 0.24, "H": 0.1, "O": -0.52, "N": -0.73, "S": 0.19, "Cl": -0.32}, "charges_of_unlike_sites_e": {"C1": -0.01, "C2": -0.01, "C3": 0.26, "C4": 0.38, "C5": 0.47, "C6": 0.03, "C7": 0.09, "C8": -0.13, "C9": 0.38, "C10": 0.9, "H1": 0.06, "H2": 0.13, "H3": 0.1, "H4": 0.1, "H5": 0.11, "H6": 0.07, "H7": 0.08, "H8": 0.08, "H9": 0.15, "H10": 0.12, "N1": 0.33, "N2": -1.21, "N3": -1.31}, "mean_basin_volumes_Å3": {"C": 9.2, "H": 5.9, "O": 16.5, "N": 11.4, "S": 24.9, "Cl": 31.0}}, "ground_state": {"method": "r²SCAN+rVV10", "program": "our DFT code", "energy_above_hull_meV_per_atom": 357, "magnetic_order": "none"}, "notes_on_the_results": {"notes": ["The remaining notes are on the crystal's structure and ground state.", "Its volume ends 7% smaller and its cell's b ends 9% shorter than in the measured structure from which it began. The calculation leaves out thermal and zero-point expansion.", "In our tests on crystals of molecules, so narrow a gap in r²SCAN+rVV10 was typically 25 to 40% narrower than HSE06's, which may itself be too narrow."]}, "run_times": {"this_property": ["Our DFT code, r²SCAN+rVV10 single point with Bader charges (54 atoms, 80 k-points): 42 s on 16 vCPUs (Intel Xeon)."]}}